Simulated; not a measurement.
{"formula": "ScIr", "space_group": "Pm-3m", "property": "relaxed structure and ground state", "method": {"name": "BEEF-vdW", "program": "VASP 6.6.1", "in_general": "The crystal is relaxed with density functional theory in VASP, a plane-wave PAW code, using BEEF-vdW, a nonlocal van der Waals functional that was trained on molecules, solids and surfaces, with spin. DFT starts from a learned potential's guess (PET-MAD or PET-OMat) where that lies near the starting structure, and from the starting structure too where the guess goes far. A few collinear magnetic orders are tried wherever a moment survives, and the relaxation keeps the starting symmetry unless such an order lowers it. All this is at 0 K, for perfectly ordered crystals, without zero-point energy, spin–orbit coupling or a Hubbard U. VASP gives the energies, forces and stresses, and our own optimiser moves the atoms and the cell, with the stress corrected for the finite cutoff."}, "values": {"volume_Å3_per_atom": 16.92, "density_g_per_cm3": 11.64, "formation_energy_eV_per_atom": -1.047, "band_gap_eV": 0.0, "magnetic_order": "none"}, "structure": {"cell": {"a": 3.235}, "sites": [["Sc", "1a", 0, 0, 0], ["Ir", "1b", 0.5, 0.5, 0.5]], "relaxed_in": "BEEF-vdW", "starting_structure": "a measured one from the Crystallography Open Database", "before_relaxation": {"space_group": "Pm-3m", "cell": {"a": 3.206}, "sites": [["Sc", "1a", 0, 0, 0], ["Ir", "1b", 0.5, 0.5, 0.5]]}}, "measured": ["Measured at an unlisted temperature: a = 3.206 Å (Transactions of the Metallurgical Society of AIME 224, 1082, 1962; COD 1537629). The relaxed volume is 2.7% larger."], "notes_on_the_results": {"notes": ["Relaxed ScIr: space group Pm-3m, 2 atoms in the primitive cell, 16.92 Å³ per atom, 11.64 g/cm³", "Neighbours: Sc has 8 Ir at 2.80 Å and 6 Sc at 3.23 Å. Ir has 8 Sc at 2.80 Å and 6 Ir at 3.23 Å.", "Formation energy: −1.047 eV per atom, from hcp Sc (space group P6_3/mmc, ferromagnetic in BEEF-vdW, unlike the real metal) and fcc Ir (space group Fm-3m).", "Magnetism: no moments. No lower state came from starting with parallel spins.", "Band gap (BEEF-vdW): none, as the valence and conduction bands overlap, by at least 0.60 eV. The density of states at the Fermi level, averaged over about 0.1 eV, is 0.24 per eV per atom."]}, "run_times": {"this_calculation": ["VASP, BEEF-vdW single point, 3 runs (2 atoms, light settings): from 15 s (1,372 k-points) to 27 s (1,372 k-points, spin-polarised) on 16 vCPUs, summing to 60 s.", "The learned potential PET-OMat, finite-difference Hessian to precondition DFT's relaxation, 2 runs (2 atoms): 4 s each on 4 vCPUs (AMD EPYC).", "VASP, BEEF-vdW relaxation, 2 runs (2 atoms, 3 steps): 39 s (1,372 k-points) and 65 s (3,456 k-points) on 16 vCPUs (AMD EPYC).", "VASP, BEEF-vdW single point with band energies (2 atoms, 1,372 k-points, bands at 521 k-points): 5.4 min on 16 vCPUs (AMD EPYC).", "Together these used 2.2 vCPU-hours."]}}